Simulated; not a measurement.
{"formula": "Ca2NiSi", "space_group": "R3m", "property": "electric field gradients and quadrupole couplings", "method": {"name": "r²SCAN+rVV10", "program": "our DFT code", "known_error": "In our tests on 74 crystals, 83 quadrupole couplings of various elements lay typically 10% from the measured ones, and within 25% four times in five, though small ones can be far off."}, "notes": ["The gradients are for atoms at rest. Vzz is the tensor's principal value of largest size. A coupling is the size of eQVzz/h, for the isotope's tabulated quadrupole moment Q (Stone, IAEA, INDC(NDS)-0833, 2021). A site's number counts its element's sites in the structure's order.", "The gradient at Ni is less sure than the known error says. In our repeats of gradients over 0.3 × 10²¹ V/m² that passed our other checks, our DFT code's and VASP's sizes differed by over a quarter at 17 of 48 sites of Ni and 12 of 44 of Ir, against 4% of all others."], "caution": "Some of these results are doubtful; see the notes after them.", "values": {"sites": {"Ca1": {"Vzz_1e21_V_per_m2": -0.3, "asymmetry": 0.0, "Vzz_axis": "along c", "isotope": "43Ca", "quadrupole_coupling_size_MHz": 0.299, "highest_NQR_line_MHz": 0.064}, "Ca2": {"Vzz_1e21_V_per_m2": -0.27, "asymmetry": 0.0, "Vzz_axis": "along c", "isotope": "43Ca", "quadrupole_coupling_size_MHz": 0.263, "highest_NQR_line_MHz": 0.056}, "Ni": {"Vzz_1e21_V_per_m2": 3.66, "asymmetry": 0.0, "isotope": "61Ni", "quadrupole_coupling_size_MHz": 14.3, "highest_NQR_line_MHz": 7.17}, "Si": {"Vzz_1e21_V_per_m2": 3.22, "asymmetry": 0.0}}}, "structure": {"cell": {"a": 3.99, "c": 22.659}, "sites": [["Ca", "3a", 0, 0, 0], ["Ca", "3a", 0, 0, 0.1709], ["Ni", "3a", 0, 0, 0.4185], ["Si", "3a", 0, 0, 0.7522]], "relaxed_in": "r²SCAN+rVV10", "starting_structure": "a calculated one from the Alexandria database"}, "ground_state": {"method": "r²SCAN+rVV10", "program": "our DFT code", "energy_above_hull_meV_per_atom": 29, "magnetic_order": "none"}, "notes_on_the_results": {"notes": ["At Ni and Si, a coarser mesh of k-points may change the gradient by up to a quarter, or by 0.04 × 10²¹ V/m² where it is small."]}, "run_times": {"this_property": ["Our DFT code, r²SCAN+rVV10 single point with electric field gradients, 2 runs (4 atoms): 15 s (4,624 k-points) and 29 s (10,800 k-points) on 16 vCPUs (AMD EPYC)."]}}